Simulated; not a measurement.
{"formula": "Cs3Bi", "space_group": "Fm-3m", "property": "lattice thermal conductivity", "of": {"temperature_K": 300}, "method": {"name": "harmonic phonons by finite displacements in r²SCAN+rVV10", "program": "Our DFT code for the forces and phonopy 4.13 for the interpolation, with our own scripts for the force constants and sums", "known_error": "In our tests of r²SCAN, 11 of 136 crystals with a measured structure had an imaginary mode, and in 7 crystals whose lowest mode was at 20i to 73i cm⁻¹, VASP's lay within 9 cm⁻¹ of it."}, "notes": ["The vibrations are calculated without spin–orbit coupling, which can shift them with such heavy atoms.", "The remaining notes are on the crystal's structure and ground state.", "Without spin–orbit coupling, the gap in r²SCAN+rVV10 of a compound of Pb, Bi or Po can be far wider than the real one, as it is in PbTe and Bi₂Te₃.", "With spin–orbit coupling a gap in r²SCAN+rVV10 is usually too narrow, so it needn't be nearer the real one than the gap without."], "caution": "The crystal's structure or ground state is in some doubt; see the notes after the results.", "structure": {"cell": {"a": 9.218}, "sites": [["Cs", "4a", 0, 0, 0], ["Cs", "8c", 0.25, 0.25, 0.25], ["Bi", "4b", 0.5, 0.5, 0.5]], "relaxed_in": "r²SCAN+rVV10", "starting_structure": "a calculated one from the Materials Project"}, "values": {"conductivity_W_per_m_K": null}, "ground_state": {"method": "r²SCAN+rVV10", "program": "our DFT code", "energy_above_hull_meV_per_atom": 0, "magnetic_order": "none"}, "notes_on_the_results": {"notes": ["No conductivity was calculated, since the Boltzmann equation needs every phonon to be real.", "There are imaginary modes at 2 of the 8 wavevectors that were calculated. The lowest calculated mode is 16i cm⁻¹ at X. It has 76% of its kinetic energy on Cs and 24% on Bi, and moves the atoms mostly across the wavevector. Cs moves furthest. So the crystal would probably distort at 0 K, unless zero-point motion prevents it. Heat can make such a structure stable, which harmonic phonons can't show.", "The remaining notes are on the crystal's structure and ground state.", "Learned potentials relaxed some other structures of this formula and put them higher, and DFT didn't calculate them, so one may still be lower."]}, "run_times": {"this_property": ["Our DFT code, r²SCAN+rVV10 single point (4 atoms, 8×8×8 k-mesh): 9 s on 4 vCPUs (AMD EPYC).", "Our DFT code, r²SCAN+rVV10 single point, 17 runs: from 17 s (4 atoms, 8×8×8 k-mesh) to 66 s (16 atoms, 128 k-points) on 16 vCPUs (AMD EPYC), summing to 12 min.", "Our DFT code, r²SCAN DFPT permittivity and Born charges with their ground state (4 atoms, 5×5×5 k-mesh, further k-points of its own for the field's response): 25 s on 4 vCPUs (AMD EPYC 9R45).", "phonopy, phonon spectrum and thermal properties from given force constants (4 atoms): 1 s on 4 vCPUs (AMD EPYC).", "phonopy, phonon density of states from given force constants (4 atoms): 2 s on 4 vCPUs (AMD EPYC).", "Together these used 3.2 vCPU-hours."]}}